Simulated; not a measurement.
{"step": "Ir(EtCp)(cod)* → Ir(EtCp)* + cod*", "abbreviations": {"EtCp": "ethylcyclopentadienyl, C7H9", "cod": "1,5-cyclooctadiene, C8H12"}, "face": "IrAl(110)", "about": "Part of a network of reactions for the thermal atomic layer deposition of IrAl on itself. The slab was cut from the crystal at rev-vdW-DF2's lattice (a = 3.006 Å), and is 6.5 Å thick, with its lowest 50% of atoms held and Al and Ir outermost. In rev-vdW-DF2 it had the lowest surface energy, by only 1 to 3%, of 8 endings of 5 low-index faces that aren't polar, each in its smallest cell, at chemical potentials midway between those of the film's equilibria with its two neighbouring solids. In rev-vdW-DF2's tests of this slab with Cl, CO and an adatom, a finer k-mesh than the energies' moved an energy of adsorption by up to 0.04 eV (2.2%), a wider cell (where the site was the same) by 0.02 eV (1.0%), and more held layers by 0.08 eV (4.1%), where the percentages are of those energies' mean size.", "method": "Plane-wave PAW DFT in our DFT code. rev-vdW-DF2 made the structures and vibrations, from starts that learned potentials proposed, and r²SCAN+rVV10, optB88-vdW and RPBE are single points on those structures. optB88-vdW is close kin to rev-vdW-DF2, so their agreement shows little, and RPBE has no dispersion, so it binds large fragments too weakly. A star marks what is adsorbed. Each fragment is alone in its cell on a clean face, where a film that grows is crowded and rough. Energies are electronic, with no zero-point energy unless they say so. The slab is Al56Ir56, with its lowest 56 atoms held, in a cell of 1.79 nm² by 27.5 Å, with a dipole correction. Its k-mesh is 2×2 shifted for structures and 2×2 shifted for energies, which are extrapolated from a Gaussian smearing of 0.2 eV. Each energy had a search for lower electronic states. rev-vdW-DF2's also tested for a magnet, and the other methods have spin only where it found one. Wavenumbers are with the slab held still, so by the reduced mass the stretch of a bond to one of its atoms is too low, by up to about half where that atom is much the lighter. Reactants and products are each at their lowest found, and apart, from runs that aren't among those timed here. For a metal complex that any cycle doses, a whole silane, H2, O2, O3 and N2O, that is only among the forms in which it lands from the gas. Free molecules and solids were relaxed in rev-vdW-DF2 too, in cells and meshes of their own, and each method has one cutoff for them and the slab. Atoms count as bonded within 1.22 times the sum of their covalent radii plus 0.1 Å, and hollows of different stacking aren't told apart.", "search": "The learned potential PET-MAD began 64 scans, and refined the lowest. Another learned potential climbed from 32 copies of the lowest tops. DFT tried 3 of the lowest paths, and a lower one may exist. Moves between sites and conformers are taken to be faster than the step. One calculator jumped between all these structures, which is the likely cause of any warning on its trajectory's energy.", "known_errors": ["Against 15 barriers of small molecules on Ru, Rh, Ir and NiAl, derived from measurements (three are those of functionals that match molecular beams, one of them RPBE), the mean absolute error was 0.41 eV (46% of the mean size) in rev-vdW-DF2, 0.50 (55%) in r²SCAN+rVV10, 0.35 (39%) in optB88-vdW and 0.16 (18%) in RPBE. On average rev-vdW-DF2 put the 7 from the gas 0.56 eV (77%) too low, the 5 splittings on the surface 0.29 eV (31%) too low and the 3 recombinations 0.28 eV (22%) too high. In rev-vdW-DF2, 29 differences between them of over 0.2 eV (0.87 on average) were 58% off, and 86% had the right sign. So rev-vdW-DF2 missed our pass mark (0.2 eV and 25%, with differences under 50% off and 85% right in sign). RPBE met it. Trends between faces are barely tested. No measured case had a halogen, a precursor or a large ligand, or was on Mo or a silicide.", "In all 26 whole reactions that were checked against tabulated enthalpies (of metal halides, carbonyls and RuO₄), all four methods put the way from the gaseous precursor to the film too far uphill, by a mean 1.6 to 1.9 eV a molecule (47% to 57% of the mean size). Their spread doesn't show this error, and how it's shared among the steps is unknown.", "A random 162 steps were searched again on PET-MAD alone, about three times as hard and from another seed. In rev-vdW-DF2 its top was over 0.1 eV lower (about 14% of a typical barrier) in 24, and that much higher in 11. Only 10 of the lower ones were converged saddles that lead to the products, and those were at most 0.5 eV lower.", "As a test of the program alone, VASP made r²SCAN+rVV10 single points on the same structures for 1099 steps of smaller fragments without spin. Its barriers differed from our DFT code's by a mean 0.004 eV (0.6% of their mean size), and by at most 0.03."], "outcome": "On the lowest proposed path DFT couldn't converge this step's saddle, so the barrier is only an estimate, which may be too high or too low. The top is no stationary point: DFT relaxed it with its reacting coordinates held where PET-MAD's path was highest, and with springs on any other bond within the adsorbate that was about to part. Its distances from the slab were held too, as a first relaxation slid away from that point or was otherwise unsound. ", "reaction_energy_eV": {"rev-vdW-DF2": -1.77, "r²SCAN+rVV10": -2.14, "optB88-vdW": -1.55, "RPBE": -0.96, "range": "1.18 eV, 74% of their mean size (0.59 eV without RPBE)", "signs": "agree"}, "in_rev-vdW-DF2": {"apart": {"Ir(EtCp)(cod)*": "no bond to the slab", "Ir(EtCp)*": "Ir to 2 Al and 2 Ir", "cod*": "C to 1 Ir (×4)"}, "at_the_top": {"bonds_to_the_slab_Å": {"C18–Ir(s)": [2.16]}, "own_bonds_Å": {"C2–C6": 1.52, "Ir1–C9": 2.36, "C6–C9": 1.49, "Ir1–C10": 2.29, "C9–C10": 1.46, "Ir1–C12": 2.26, "C10–C12": 1.43, "Ir1–C14": 2.2, "C12–C14": 1.42, "Ir1–C16": 2.27, "C9–C16": 1.4, "C14–C16": 1.45, "Ir1–C18": 2.31, "Ir1–H19": 1.83, "C18–H19": 1.22, "Ir1–C20": 2.08, "C18–C20": 1.5, "C20–C22": 1.51, "C22–C25": 1.53, "Ir1–C28": 2.36, "C25–C28": 1.52, "Ir1–C30": 2.29, "C28–C30": 1.41, "C30–C32": 1.53, "C18–C35": 1.53, "C32–C35": 1.53}, "bader_charge_e": 0.24, "bader_charges_e": {"Ir1": 0.51, "C2": 0.03, "C6": 0.04, "C9": -0.04, "C10": -0.13, "C12": -0.07, "C14": -0.1, "C16": -0.1, "C18": -0.19, "C20": -0.12, "C22": 0.05, "C25": 0.06, "C28": -0.07, "C30": -0.08, "C32": 0.04, "C35": 0.02}, "work_function_eV": {"clean": 5.18, "with_it": 3.56}, "d_band_centre_of_the_bonded_atoms_when_clean_eV": -1.7, "largest_move_of_a_slab_atom_Å": 0.19}}, "notes": ["Ir(EtCp)(cod)* is taken as it lands from the gas, with no full bond from its Ir to the slab. A form with one may be much lower, and may be the one in which it lands on another face.", "Whatever has over nine atoms other than H is in a wider cell than the rest. Each energy is taken against its own cell's clean slab.", "In RPBE the reactant lies above the free molecule at this structure, so that method's rates here mean little."], "run_times": ["a search for a fragment's poses with the learned potential PET-MAD (149 atoms): 1,250 s on 16 vCPUs (AMD EPYC).", "a search for a step's saddles with the learned potential PET-MAD (149 atoms): 6,505 s on 16 vCPUs (AMD EPYC).", "rev-vdW-DF2 search for a saddle and its ends in our DFT code, with the learned potential PET-MAD choosing the steps (149 atoms): 16,729 s on 16 vCPUs (Intel Xeon).", "rev-vdW-DF2 relaxation of a slab in our DFT code (112 atoms): 81 s on 16 vCPUs (AMD EPYC).", "rev-vdW-DF2 single point on a slab in our DFT code, with a search for lower electronic states, 3 runs (112 to 149 atoms): 55 to 534 s each on 16 vCPUs (AMD EPYC).", "r²SCAN+rVV10 single point on a slab in our DFT code, with a search for lower electronic states, 2 runs (112 to 149 atoms): 202 to 375 s each on 16 vCPUs (AMD EPYC, Intel Xeon).", "optB88-vdW single point on a slab in our DFT code, with a search for lower electronic states, 2 runs (112 to 149 atoms): 88 to 115 s each on 16 vCPUs (AMD EPYC, Intel Xeon).", "RPBE single point on a slab in our DFT code, with a search for lower electronic states, 2 runs (112 to 149 atoms): 48 to 81 s each on 16 vCPUs (AMD EPYC).", "searches for saddles and their ends with a learned potential, and not DFT (149 atoms): 58 s on one shared H100.", "rev-vdW-DF2 relaxation of a held top in our DFT code, with the learned potential PET-MAD choosing the steps (149 atoms): 1,822 s on 16 vCPUs (Intel Xeon).", "rev-vdW-DF2 force constants of an adsorbate by finite differences in our DFT code, 7 runs (149 atoms): 985 to 3,288 s each on 16 vCPUs (AMD EPYC, Intel Xeon)."]}